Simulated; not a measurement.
{"formula": "Ba2Se3", "space_group": "C2/m", "property": "band gap", "method": {"name": "HSE06, without phonons or spin–orbit coupling, but for the values that name the coupling", "program": "dft", "known_error": "In our tests on 150 semiconductors to which it gave 1 to 4 eV, HSE06 missed the measured gap by 0.3 eV on average, and was up to about 1 eV too narrow in ionic ones."}, "notes": ["HSE06's band edges were sought on its k-mesh, at points where the ground state's bands lie at or near their edges, and where its own levels pointed to a narrower gap. So a place that symmetry doesn't fix is usually taken from those bands, and is only rough.", "Coordinates of k are in the reciprocal axes of the conventional cell."], "values": {"band_gap_eV": 2.07, "gap_type": "indirect", "valence_top_at": "zone-boundary point k = (0.5, 0.5, 0)", "conduction_bottom_at": "near k = (0.33, 0, 0.14)", "least_direct_gap_eV": 2.19, "least_direct_gap_at": "zone-boundary point k = (0.5, 0.5, 0)", "band_gap_with_spin_orbit_eV": 2.05}, "structure": {"cell": {"a": 8.2, "b": 6.224, "c": 6.689, "beta": 100.14}, "sites": [["Ba", "4i", 0.3171, 1, 0.7666], ["Se", "2a", 0, 1, 0], ["Se", "4i", 0.287, 1, 0.2739]], "relaxed_in": "r²SCAN+rVV10", "starting_structure": "a calculated one from the Alexandria database"}, "ground_state": {"method": "r²SCAN+rVV10", "program": "dft", "energy_above_hull_meV_per_atom": 70, "band_gap_eV": 1.51, "magnetic_order": "none"}, "notes_on_the_results": {"notes": ["The gap with spin–orbit coupling is HSE06's, less the 0.02 eV that the coupling takes from the gap in r²SCAN on this structure.", "The remaining notes are on the crystal's structure and ground state.", "The crystal's relaxation began in space group P-1 with 5 atoms in the primitive cell, and ended within 0.03 Å of the higher symmetry of space group C2/m."]}, "run_times": {"this_property": ["HSE06 single point with band energies (5 atoms, 60 k-points, bands at 7 k-points): 18 s on 16 vCPUs (AMD EPYC).", "r²SCAN single point, 2 runs (5 atoms): 9 s (60 k-points) and 18 s (245 k-points) on 4 vCPUs (AMD EPYC).", "r²SCAN single point with band energies, 2 runs (5 atoms, 60 k-points): 9 s (bands at 29 k-points) and 20 s (bands at 196 k-points) on 4 vCPUs (AMD EPYC).", "r²SCAN+SOC single point with band energies (5 atoms, 60 k-points, with a search for the band edges over many further k-points): 11 s on 16 vCPUs (AMD EPYC).", "Together these used 11 vCPU-minutes.", "Of these, the runs added for a study of the band edges with spin–orbit coupling (methods run: r²SCAN, r²SCAN+SOC) used 6.7 vCPU-minutes.", "A calculation may also rest on runs that weren't added for it."]}}